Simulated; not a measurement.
{"formula": "CaLaMg2Ge2", "space_group": "P-3m1", "property": "optical response and colour of a metal", "method": {"name": "r²SCAN", "program": "dft", "known_error": "In our tests on 21 metals, its reflectance near 633 nm missed the measured one by 4 percentage points in the median, but by 19 to 28 in copper, TiN and AuAl₂, and in an earlier test by 38 in VN."}, "notes": ["The spectrum is that of independent particles, without local fields or spin–orbit coupling. The free electrons' damping isn't calculated, but taken as 0.1 eV. The transitions between bands are smeared by 0.1 eV, and their lifetimes, which would smooth peaks and dips, are left out.", "A reflectance is a flat surface's at normal incidence, and the colour is that of its mirror reflection in daylight. They and ε are means over polarisations. The film is free-standing and has that mean ε, and the sunlight is AM1.5G. The sphere is far smaller than the wavelength, and a value for a range is a mean over photon energy.", "r²SCAN misplaces the f levels of La, so the transitions from or to them are unreliable.", "The lowest plasmon is taken as the first energy at which ε₁ rises through zero with an ε₂ under 2, or under 5 if that zero is sharp. The strongest peak of energy loss can lie far higher. Over 8 eV ε₁ often grazes zero, so the plasmon can be many eV wide, and another zero could have counted. Its energy hasn't been tested against measurement."], "structure": {"cell": {"a": 4.647, "c": 7.621}, "sites": [["Ca", "1a", 0, 0, 0], ["La", "1b", 0, 0, 0.5], ["Mg", "2d", "1/3", "2/3", 0.2134], ["Ge", "2d", "1/3", "2/3", 0.7616]], "relaxed_in": "r²SCAN", "starting_structure": "a calculated one from the Alexandria database"}, "values": {"unscreened_plasma_energy_of_free_electrons_eV": 3.33, "least_unscreened_plasma_energy_over_polarisations_eV": 1.82, "polarisation_of_plasmon_and_onset": "across c", "lowest_plasmon_eV": 13.0, "interband_onset_eV": null, "reflectance_percent": {"450 nm": 45, "550 nm": 46, "633 nm": 45, "650 nm": 45}, "permittivity_at_633_nm": {"ε1": 7.8, "ε2": 16}, "interband_ε2": {"0.5 eV": 6.2, "0.75 eV": 11, "1 eV": 14, "1.25 eV": 14, "1.5 eV": 17, "2 eV": 16, "3 eV": 17, "5 eV": 7.8}, "colour_CIELAB": {"L*": 74, "a*": -1, "b*": 0, "C*": 1}, "sunlight_absorbed_by_an_opaque_piece_percent": 53, "daylight_through_a_10_nm_film_percent": 26, "width_of_hyperbolic_range_eV": 0.2, "absorption_of_a_small_sphere_in_water_um2_per_um3": {"400 to 700 nm": 13, "700 to 1350 nm": 5.5}, "mean_interband_ε2_from_800_to_2500_nm": 13}, "ground_state": {"method": "r²SCAN", "program": "dft", "energy_above_hull_meV_per_atom": 75, "magnetic_order": "none"}, "notes_on_the_results": {"notes": ["The free electrons' plasma energy is 3.33 eV (3.9 across c and 1.8 along c). The plasmon is given for light polarised across c, where the crystal conducts best. That polarisation's ε₁ first rises through zero at 0.89 eV, but with an ε₂ of 10 that is too damped to count as a plasmon. The lowest zero that is sharp, or has little loss, is the plasmon at 13.00 eV.", "Up to 8 eV, the mean ε₂ of the transitions between bands has a local peak of 17 at 2.2 eV. For light polarised across c, the ε₂ of the transitions between bands is already over 1 at 0.3 eV, the lowest energy that is looked at, so no onset is given. A clear window, in which it stays under 1 just above the plasmon, is looked for only where the plasmon lies under 5 eV.", "At 633 nm, depending on the polarisation, it reflects 44% across c and 48% along c, a contrast of 4 points.", "The absorption of a small sphere of it in water has no strong, clear peak between 0.5 and 5 eV, but rises to 68 μm² per μm³ by 5 eV. The sphere's plasmon needs ε₁ near −3.5 and a small ε₂.", "From 0.44 eV to 0.64 eV the crystal is hyperbolic: ε₁ is negative for one polarisation and positive for another, and in both larger in size than ε₂. The loss matters least at 0.53 eV, where ε is −28 + 16i across c and 20 + 11i along c. Its lower end is set by the positive ε₁, and just beyond it ε is 11 + 12i along c. Its upper end is set by the negative ε₁, and just beyond it ε is −13 + 13i across c."]}, "run_times": {"this_property": ["r²SCAN single point with independent-particle optics (6 atoms, 450 k-points, 93 bands, k·p interpolation between the k-points): 78 s on 4 vCPUs (AMD EPYC)."]}}